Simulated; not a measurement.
{"formula": "WB", "space_group": "I4_1/amd", "property": "the elastic constants, and the bulk, shear and Young's moduli", "method": {"name": "small strains, starting from the crystal as relaxed in PBEsol", "program": "our DFT code", "run_in": "PBEsol", "as_run": ["Our DFT code strained the relaxed crystal, in PBEsol."], "in_general": "The cell is strained slightly along each independent direction, its atoms are relaxed, and the elastic constants are read from the stresses, in the ground state's own method and magnetic order. The moduli are Hill's means for a dense polycrystal at 0 K. They say how a perfect crystal gives at first, and nothing of when it yields or breaks. Our DFT code, VASP or ABINIT gives the forces and stresses, and our own scripts fit the constants to them. Outside our DFT code they also relax the atoms, and they correct VASP's stress for its cutoff."}, "notes": ["Our DFT code strained the relaxed crystal, in PBEsol."], "structure": {"origin_choice": 2, "cell": {"a": 3.12, "c": 16.856}, "sites": [["W", "8e", 0, 0.25, 0.072], ["B", "8e", 0, 0.25, 0.2187]], "relaxed_in": "PBEsol", "starting_structure": "a measured one from the Crystallography Open Database"}, "values": {"bulk_modulus_in_GPa": 362, "shear_modulus_in_GPa": 217, "Young's_modulus_in_GPa": 542}, "notes_on_the_results": {"notes": ["Elastic constants in GPa (atoms relaxed under strains of about 2%, x along a and y in the plane of a and b): C₁₁ = 589, C₁₂ = 249, C₁₃ = 243, C₃₃ = 610, C₄₄ = 240, C₆₆ = 270.", "A polycrystal, by Hill's mean: bulk modulus 362 GPa, shear modulus 217 GPa, Young's modulus 542 GPa, Poisson's ratio 0.25."]}, "run_times": {"this_calculation": ["Our DFT code, PBEsol relaxation in a fixed cell for the elastic constants, 4 runs (8 atoms, 22×22×22 k-mesh): from 40 s (4 steps) to 3.2 min (5 steps) on 16 vCPUs, summing to 6.9 min."]}}